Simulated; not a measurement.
{"formula": "GdFe5", "space_group": "P6/mmm", "property": "Mössbauer parameters", "of": {"nucleus": "155Gd"}, "method": {"name": "r²SCAN", "program": "dft", "known_error": "In our tests its isomer shifts missed 17 measured ones by 0.02 mm/s on average, of a range of 0.7."}, "notes": ["The parameters are for atoms at rest. Velocities are for the γ ray of 86.5 keV. The coupling is eQVzz, for the ground level's tabulated quadrupole moment Q of +1270 mb (Stone, IAEA, INDC(NDS)-0833, 2021).", "The isomer shift is against a source in SmPd₃, from the density at the nucleus by a straight line that is fitted to the measured shifts of 17 sites. Thirteen of those sites are in closely related silicides, and none is in an oxide. In our tests on three metals, Vzz was 0.4 to 1.6 times the measured one.", "Spin–orbit coupling is left out, which can move the gradients at and beside Gd. In our tests it moved some heavy elements' by next to nothing, and Bi's in Bi₂Se₃ by over half.", "The gradients are those of the magnetic state, whose order, uneven filling of the orbitals or slight distortion can give a site a gradient or an asymmetry that the structure's symmetry forbids.", "The remaining notes are on the crystal's structure and ground state.", "r²SCAN puts the magnetic metals Cr, Fe and Co too low in energy beside many of their compounds, so one that has been made can seem unstable, most of all where that element is among its competing phases.", "r²SCAN can give a metal moments that are too large, or that the real one lacks, and can choose the wrong order."], "values": {"sites": {"Gd": {"isomer_shift_mm_per_s": 0.25, "quadrupole_coupling_mm_per_s": 6.32, "Vzz_1e21_V_per_m2": 14.4, "asymmetry": 0, "Vzz_axis": "along c"}}}, "structure": {"cell": {"a": 5.166, "c": 3.928}, "sites": [["Gd", "1a", 0, 0, 0], ["Fe", "2c", "1/3", "2/3", 0], ["Fe", "3g", 0.5, 0, 0.5]], "relaxed_in": "r²SCAN", "starting_structure": "a calculated one from the Materials Project"}, "ground_state": {"method": "r²SCAN", "program": "dft", "energy_above_hull_meV_per_atom": 4, "magnetic_order": "ferrimagnetic"}, "notes_on_the_results": {"notes": ["No hyperfine field is given, since in our tests at Eu and Gd its contact part was 3 to 8 times the whole measured field."]}, "run_times": {"this_property": ["r²SCAN single point with electric field gradients (6 atoms, 5,376 k-points, spin-polarised): 52 s on 16 vCPUs (AMD EPYC).", "r²SCAN single point with electric field gradients (6 atoms, 2,352 k-points, spin-polarised): 85 s on 4 vCPUs (AMD EPYC).", "Together these used 20 vCPU-minutes."]}}